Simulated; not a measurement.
{"film": "amorphous In–Ga–Zn oxide (In:Ga:Zn = 1:1:2)", "defect": "an oxygen vacancy", "method": "Plane-wave PAW DFT in VASP 6.6.1, with the potentials In_d, Ga_d_GW, Zn, O and H, at 450 eV, in a periodic amorphous cell of about 72 metal atoms, made self-consistent at the one k-point (¼, ¼, ¼). Each run begins with a rough one in PBEsol, which in a charged cell gives a BRMIX warning, as it starts from neutral atoms. Every run is a single point at a structure that r²SCAN relaxed in our DFT code, in a cell that a learned potential had quenched. A defect's structure is a minimum from a search about one site. It needn't be the lowest there, nor its charge the stable one. The cell has one defect for about 100 O, and a uniform background cancels any charge. Its O are matched to the perfect film's by the least movement, which also names any vacant site, and a distance from the defect is from the nearest of that site and its H. The O K edge is the absorption of X-rays by one O's 1s electron, in the dipole approximation, as the mean of three polarisations. The cell is made self-consistent, without spin, with a whole 1s electron or half of one taken from that O and from the cell, in the meta-GGA r²SCAN or LAK. With that density held, the empty levels are found at four special k-points. A line's energy is its level, plus the cost in total energy of the whole hole in the same functional, plus one constant for each method, which puts crystalline ZnO's highest peak at 537.6 eV, the median of seven published spectra, which span 1.1 eV. Lines are Gaussians, 1 eV wide at half height, and there are no vibrations or excitations of a second electron. Everything is for 528 to 548 eV. The edge is where the cross-section first reaches 0.25 Mb, the mean energy is weighted by it, and a peak is a maximum that stands out by 3% of the highest. An initial-state shift is the depth of r²SCAN's 1s level with no hole, less the mean in the perfect cell. For that, the levels of the half of the atoms that lie furthest from the defect are aligned with the perfect cell's. The O is the hydroxyl's, or at a vacancy the one within 4 Å whose level the vacancy changes most, up or down. It's compared with the O at the same site of the perfect film. A film's spectrum would be the mean over all its O. The initial-state shifts aren't corrected for the charged defect's periodic images or background. In, Ga and Zn count as bonded to O within 2.65, 2.35 and 2.5 Å, and to H within 2.45, 2.2 and 2.25, and H to O within 1.3.", "film's_making": "The film is modelled by 8 cubic, periodic and stoichiometric cells of 162 atoms, with no surface and no hydrogen of their own. A learned potential cooled each from a melt, at 30 K/ps from 1,900 to 700 K, at no pressure. Most compositions were cooled more slowly, but those like this one then tend to crystallise. r²SCAN relaxed the cells to zero pressure, though a cube keeps a shear stress of about 1 GPa, and aged them: it put a vacancy (neutral, and +2) or a proton at each O, or a hydride beside each metal atom, relaxed, undid that and relaxed again, and kept any form that was over 0.04 eV lower with no O–O or metal–metal bond. A wider search can still find lower ones. A sputtered or ALD film isn't made so, and its structure may differ.", "known_errors": "At three sites in r²SCAN with a whole hole, a 3×3×3 mesh in place of the four k-points changed the cross-section by 1% on average, and moved the edge and peaks by at most 0.1 eV, though a faint peak can come or go. No larger cell was tried, and no second code has repeated a spectrum.", "lab_check": "Six measured peaks of crystalline β-Ga₂O₃, In₂O₃ and Mg(OH)₂ were compared with our nearest ones. On the scale that we had fixed beforehand, from the highest peaks of ZnO and MgO, r²SCAN's with a whole hole were 1.0 eV off on average, or 30% of the peaks' spacing, which misses our bar of 15%. That matched different peaks of MgO, so after seeing the spectra we set the scale here on ZnO alone. On it the miss is 0.5 eV (15%) with a whole hole in either functional, which is no fresh test. Half a hole does as well on the oxides, but gives no separate first peak in the hydroxide. The heights weren't checked, and we found no measured spectrum of a film like these or of a defect.", "series": "O K edges: oxygen vacancies in amorphous In–Ga–Zn oxide (In:Ga:Zn = 1:1:2)", "cell": {"name": "cell 4, site 136", "atoms_with_no_defect": "In18 Ga18 Zn36 O90", "side_Å": 12.73, "film's_density_g/cm³": 5.67}, "charge": "+2", "metals_about_the_vacant_site_in_the_perfect_film": "InGaZn2", "atoms_within_4_Å_of_the_defect_or_described_below,_by_their_numbers_in_this_cell,_xyz_in_Å": "the vacant site: 0.00 0.00 0.00; Zn 59: -1.19 -1.81 1.00; Zn 46: 1.30 -0.65 -1.91; O 118: 0.36 -1.44 1.95; O 105: 0.55 1.16 -2.18; Ga 35: 0.83 0.22 2.49; O 144: 2.16 -1.74 -0.36; O 137: -2.81 -0.99 0.31; O 160: -0.56 3.16 -0.20; O 101: 2.51 0.64 1.92; O 106: -0.41 1.51 2.89; Zn 48: 1.50 -2.79 1.09; O 75: -2.56 1.26 -1.75; Ga 28: -3.33 0.66 -0.20; O 100: -1.11 -3.22 -0.48; Ga 24: 2.22 1.89 -1.87; In 9: -0.99 2.58 -2.19; O 113: 3.12 0.26 -1.94; O 80: 0.68 -2.09 -2.97; In 2: 3.71 -0.35 0.22; O 151: 2.45 2.92 -0.40", "about_this_form": ["The film doesn't go back once this defect is undone, so its changes include a lasting rearrangement."], "O": "atom 160", "is": "the most changed O within 4 Å", "neighbours_(and_how_many_O_each_metal_has)": "Zn at 1.87 Å (4 O), Zn at 1.92 Å (4 O), In at 2.12 Å (5 O)", "from_the_defect_Å": 3.22, "in_the_perfect_film": "Zn at 1.91 Å (4 O), Zn at 1.98 Å (4 O), In at 2.04 Å (4 O), In at 2.32 Å (6 O)", "moved_from_there_Å": 0.55, "initial-state_shift_in_r²SCAN_eV": -0.7, "of_which_the_change_from_the_perfect_film_eV": -1.15, "absorption_in_the_perfect_film": {"cross-section_in_Mb_at_every_0.5_eV_from_528_eV": {"r²SCAN, whole hole": "0.00 0.00 0.00 0.00 0.00 0.01 0.06 0.17 0.30 0.42 0.59 0.82 0.89 0.83 0.90 0.95 0.93 0.89 0.87 0.81 0.71 0.64 0.56 0.48 0.49 0.48 0.48 0.51 0.50 0.43 0.32 0.27 0.29 0.32 0.34 0.35 0.33 0.32 0.35 0.39 0.39", "r²SCAN, half a hole": "0.00 0.00 0.00 0.00 0.00 0.02 0.08 0.21 0.33 0.43 0.59 0.74 0.82 0.86 0.92 0.98 1.03 1.08 1.07 0.98 0.91 0.85 0.72 0.67 0.64 0.62 0.63 0.68 0.65 0.49 0.37 0.35 0.36 0.38 0.39 0.38 0.36 0.38 0.43 0.44 0.43", "LAK, whole hole": "0.00 0.00 0.00 0.00 0.00 0.02 0.09 0.19 0.30 0.41 0.61 0.84 0.88 0.85 0.92 0.93 0.86 0.83 0.82 0.75 0.66 0.61 0.53 0.46 0.47 0.47 0.48 0.49 0.47 0.40 0.31 0.26 0.28 0.31 0.34 0.34 0.33 0.33 0.37 0.39 0.39"}, "peaks_in_eV_(and_Mb)": {"r²SCAN, whole hole": "533.8 (0.89), 535.6 (0.96), 541.7 (0.51)", "r²SCAN, half a hole": "536.6 (1.09), 541.6 (0.69)", "LAK, whole hole": "533.8 (0.89), 535.3 (0.94), 541.5 (0.49)"}, "edge_eV": {"r²SCAN, whole hole": 531.82, "r²SCAN, half a hole": 531.66, "LAK, whole hole": 531.79}, "mean_energy_eV": {"r²SCAN, whole hole": 538.48, "r²SCAN, half a hole": 538.71, "LAK, whole hole": 538.45}}, "absorption_with_the_defect": {"cross-section_in_Mb_at_every_0.5_eV_from_528_eV": {"r²SCAN, whole hole": "0.00 0.00 0.00 0.01 0.03 0.09 0.20 0.35 0.51 0.59 0.65 0.73 0.77 0.81 0.79 0.76 0.80 0.77 0.72 0.71 0.66 0.58 0.61 0.67 0.64 0.57 0.47 0.37 0.32 0.31 0.31 0.33 0.33 0.31 0.33 0.35 0.34 0.34 0.36 0.38 0.38", "r²SCAN, half a hole": "0.00 0.00 0.01 0.03 0.07 0.14 0.26 0.43 0.55 0.54 0.57 0.68 0.81 0.89 0.86 0.87 0.90 0.88 0.91 0.85 0.73 0.74 0.85 0.87 0.86 0.77 0.60 0.47 0.41 0.38 0.39 0.39 0.36 0.38 0.40 0.40 0.39 0.40 0.41 0.41 0.41", "LAK, whole hole": "0.00 0.00 0.00 0.01 0.04 0.10 0.22 0.37 0.53 0.59 0.63 0.70 0.76 0.82 0.79 0.75 0.77 0.73 0.69 0.70 0.64 0.57 0.60 0.64 0.61 0.53 0.43 0.34 0.31 0.30 0.30 0.32 0.31 0.30 0.33 0.35 0.34 0.34 0.36 0.37 0.38"}, "peaks_in_eV_(and_Mb)": {"r²SCAN, whole hole": "534.6 (0.81), 536.1 (0.80), 539.5 (0.67)", "r²SCAN, half a hole": "534.5 (0.89), 537.0 (0.91), 539.4 (0.87)", "LAK, whole hole": "534.6 (0.82), 539.5 (0.64)"}, "edge_eV": {"r²SCAN, whole hole": 531.17, "r²SCAN, half a hole": 530.98, "LAK, whole hole": 531.12}, "mean_energy_eV": {"r²SCAN, whole hole": 538.3, "r²SCAN, half a hole": 538.46, "LAK, whole hole": 538.24}}, "change_from_the_perfect_film_eV": {"edge": {"r²SCAN, whole hole": -0.64, "r²SCAN, half a hole": -0.68, "LAK, whole hole": -0.67}, "mean energy": {"r²SCAN, whole hole": -0.18, "r²SCAN, half a hole": -0.25, "LAK, whole hole": -0.21}}, "run_times": ["r²SCAN ground state, with core levels and field gradients, in VASP, 2 runs (161 to 162 atoms): 580 to 636 s each on 16 vCPUs (Intel Xeon).", "r²SCAN single point with a core hole, and its absorption at that density, in VASP, 2 runs (161 to 162 atoms): 1,874 to 4,118 s each on 16 vCPUs (AMD EPYC).", "r²SCAN single point with half a core hole, and its absorption at that density, in VASP, 2 runs (161 to 162 atoms): 1,912 to 2,498 s each on 16 vCPUs (AMD EPYC).", "LAK single point with a core hole, and its absorption at that density, in VASP, 2 runs (161 to 162 atoms): 1,627 to 1,856 s each on 16 vCPUs (AMD EPYC, Intel Xeon).", "LAK ground state, with core levels and field gradients, in VASP, 2 runs (161 to 162 atoms): 774 to 809 s each on 16 vCPUs (AMD EPYC)."]}